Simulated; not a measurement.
{"formula": "Li6Be3(BO3)4", "space_group": "P-1", "property": "band gap", "method": {"name": "HSE06, without phonons or spin–orbit coupling, but for the values that name the coupling", "program": "dft"}, "notes": ["Coordinates of k are in the reciprocal axes of the conventional cell."], "values": {"band_gap_eV": 7.47, "gap_type": "indirect", "valence_top_at": "zone-boundary point k = (0.5, −0.5, 0)", "conduction_bottom_at": "Γ", "least_direct_gap_eV": 7.63, "least_direct_gap_at": "Γ", "band_gap_with_spin_orbit_eV": 7.46}, "structure": {"cell": {"a": 4.647, "b": 8.99, "c": 11.304, "alpha": 105.11, "beta": 101.41, "gamma": 103.43}, "sites": [["Li", "2i", 0.1098, 0.122, 0.4206], ["Li", "2i", 0.2073, 0.6187, 0.1651], ["Li", "2i", 0.2293, 0.9171, 0.2175], ["Li", "2i", 0.2618, 0.1012, 0.0655], ["Li", "2i", 0.2917, 0.3803, 0.5426], ["Li", "2i", 0.3669, 0.5457, 0.811], ["Be", "2i", 0.1565, 0.7344, 0.9394], ["Be", "2i", 0.2699, 0.1881, 0.7044], ["Be", "2i", 0.3542, 0.7267, 0.6462], ["B", "2i", 0.1781, 0.3872, 0.2996], ["B", "2i", 0.2462, 0.9404, 0.8097], ["B", "2i", 0.2753, 0.7937, 0.4224], ["B", "2i", 0.2859, 0.3016, 0.9369], ["O", "2i", 0.0146, 0.7229, 0.0571], ["O", "2i", 0.0186, 0.3297, 0.3765], ["O", "2i", 0.0218, 0.1978, 0.584], ["O", "2i", 0.034, 0.4185, 0.1939], ["O", "2i", 0.1179, 0.0299, 0.7441], ["O", "2i", 0.1428, 0.9042, 0.9083], ["O", "2i", 0.3627, 0.3448, 0.836], ["O", "2i", 0.4001, 0.8096, 0.3244], ["O", "2i", 0.4462, 0.7668, 0.5241], ["O", "2i", 0.4864, 0.8899, 0.7768], ["O", "2i", 0.4944, 0.4156, 0.3299], ["O", "2i", 0.495, 0.279, 0.0288]], "relaxed_in": "r²SCAN", "starting_structure": "a measured one from the Crystallography Open Database"}, "ground_state": {"method": "r²SCAN", "program": "dft", "energy_above_hull_meV_per_atom": 0, "band_gap_eV": 6.26, "magnetic_order": "none"}, "notes_on_the_results": {"notes": ["The gap with spin–orbit coupling is HSE06's, less the 0.01 eV that the coupling takes from the gap in r²SCAN on this structure."], "on_the_method": {"known_error": "In our tests on 19 crystals other than halides to which it gave over 6 eV, HSE06 missed the measured gap, mostly an edge of absorption, by 0.65 eV on average, and was usually too narrow."}}, "run_times": {"this_property": ["HSE06 single point with band energies (50 atoms, 16 k-points, bands at 4 k-points): 50 s on 16 vCPUs (AMD EPYC).", "r²SCAN+SOC single point with band energies (50 atoms, 30 k-points, with a search for the band edges over many further k-points): 33 s on 16 vCPUs (AMD EPYC).", "Together these used 22 vCPU-minutes.", "Of these, the runs added for a study of the band edges with spin–orbit coupling (methods run: r²SCAN+SOC) used 8.8 vCPU-minutes.", "A calculation may also rest on runs that weren't added for it."]}}